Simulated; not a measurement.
{"formula": "Sc2Ga2Sn", "space_group": "P4/mbm", "property": "Mössbauer parameters", "of": {"nucleus": "119Sn"}, "method": {"name": "r²SCAN", "program": "dft", "known_error": "In our tests its isomer shifts missed 27 measured ones by 0.12 mm/s on average, and its splittings were typically a quarter off, and too large for tin(II)."}, "notes": ["The parameters are for atoms at rest. Velocities are for the γ ray of 23.87 keV. The splitting has the sign of eQVzz, for the excited level's tabulated quadrupole moment Q of −132 mb (Stone, IAEA, INDC(NDS)-0833, 2021).", "The isomer shift is against CaSnO₃ or SnO₂, from the density at the nucleus by a straight line that is fitted to the measured shifts of 27 sites. How well it ranks similar crystals hasn't been tested.", "Spin–orbit coupling is left out, which can move the gradients at and beside Sn. In our tests it moved some heavy elements' by next to nothing, and Bi's in Bi₂Se₃ by over half."], "values": {"sites": {"Sn": {"isomer_shift_mm_per_s": 1.68, "quadrupole_splitting_mm_per_s": 0.77, "Vzz_1e21_V_per_m2": -9.26, "asymmetry": 0, "Vzz_axis": "along c"}}}, "structure": {"cell": {"a": 6.951, "c": 4.11}, "sites": [["Sc", "4g", 0.1724, 0.6724, 0], ["Ga", "4h", 0.3761, 0.8761, 0.5], ["Sn", "2b", 0, 0, 0.5]], "relaxed_in": "r²SCAN", "starting_structure": "a calculated one from the Alexandria database"}, "ground_state": {"method": "r²SCAN", "program": "dft", "energy_above_hull_meV_per_atom": 35, "magnetic_order": "none"}, "notes_on_the_results": {"notes": ["By Löwdin's projections, Sn's valence shell holds 1.23 s and 2.84 p electrons, of which the p orbital along the axis of Vzz holds 1.13 electrons, and the two across it 0.86 each on average. These counts move charge from anions to cations, so they compare only between sites with like neighbours, and to about 0.03 electron. In our tests such counts followed large changes of a gradient, but not always those of about 10%. In a few test crystals an s electron was worth about +3.6 mm/s of shift, and a p electron −0.4."]}, "run_times": {"this_property": ["r²SCAN single point with electric field gradients, 2 runs (10 atoms): 14 s (980 k-points) and 17 s (1,960 k-points) on 16 vCPUs (AMD EPYC).", "r²SCAN single point (10 atoms, 432 k-points): 29 s on 4 vCPUs (AMD EPYC).", "Together these used 10 vCPU-minutes."]}}